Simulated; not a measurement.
{"formula": "Mn5Ge", "space_group": "Cmmm", "property": "electric field gradients and quadrupole couplings", "method": {"name": "r²SCAN", "program": "dft", "known_error": "In our tests on 74 crystals, none a known magnet or with a U, 83 quadrupole couplings lay typically 10% from the measured ones, but small ones can be far off, and in four salts with nearly degenerate d orbitals Fe's Mössbauer splittings were mostly 1.6 to 3 times too large."}, "notes": ["The gradients are for atoms at rest. Vzz is the tensor's principal value of largest size. A coupling is the size of eQVzz/h, for the isotope's tabulated quadrupole moment Q (Stone, IAEA, INDC(NDS)-0833, 2021). A site's number counts its element's sites in the structure's order.", "The remaining notes are on the crystal's structure and ground state.", "r²SCAN can give a metal moments that are too large, or that the real one lacks, and can choose the wrong order.", "r²SCAN's large moments on Mn made several metals' volumes over 5% too large in our tests."], "caution": "Some of these results are doubtful; see the notes after them.", "values": {"sites": {"Mn1": {"Vzz_1e21_V_per_m2": -5.09, "asymmetry": 0.12, "Vzz_axis": "along b", "isotope": "55Mn", "quadrupole_coupling_size_MHz": 40.6, "highest_NQR_line_MHz": 12.2}, "Mn2": {"Vzz_1e21_V_per_m2": -3.33, "asymmetry": 0.3, "isotope": "55Mn", "quadrupole_coupling_size_MHz": 26.6, "highest_NQR_line_MHz": 7.84}, "Mn3": {"Vzz_1e21_V_per_m2": -3.44, "asymmetry": 0.18, "isotope": "55Mn", "quadrupole_coupling_size_MHz": 27.5, "highest_NQR_line_MHz": 8.19}, "Ge": {"Vzz_1e21_V_per_m2": 2.23, "asymmetry": 0.38, "isotope": "73Ge", "quadrupole_coupling_size_MHz": 10.6, "highest_NQR_line_MHz": 1.74}}}, "structure": {"cell": {"a": 3.9, "b": 11.036, "c": 3.883}, "sites": [["Mn", "2a", 0, 0, 0], ["Mn", "4i", 0, 0.3343, 0], ["Mn", "4j", 0, 0.1675, 0.5], ["Ge", "2c", 0.5, 0, 0.5]], "relaxed_in": "r²SCAN", "starting_structure": "a calculated one from the Alexandria database"}, "ground_state": {"method": "r²SCAN", "program": "dft", "energy_above_hull_meV_per_atom": 23, "magnetic_order": "ferrimagnetic", "kind_of_order_is_decided_in_this_method": false}, "notes_on_the_results": {"notes": ["By Löwdin's projections, Mn1's d orbitals hold 5.73 electrons, and dxy + dx²−y² − (dxz + dyz)/2 − dz² is −0.13, with z along the axis of Vzz; Mn2's d orbitals hold 5.76 electrons, and dxy + dx²−y² − (dxz + dyz)/2 − dz² is −0.13, with z along the axis of Vzz; Mn3's d orbitals hold 5.76 electrons, and dxy + dx²−y² − (dxz + dyz)/2 − dz² is −0.14, with z along the axis of Vzz. These counts move charge from anions to cations, so they compare only between sites with like neighbours, and to about 0.03 electron. A positive imbalance makes Vzz more positive, but uneven p orbitals, which aren't counted, often outweigh it.", "At Ge, a coarser mesh of k-points may change the gradient by up to a quarter, or by 0.04 × 10²¹ V/m² where it is small.", "The gradients are those of the magnetic state, whose order, uneven filling of the orbitals or slight distortion can give a site a gradient or an asymmetry that the structure's symmetry forbids. Where it makes a site's atoms differ, the largest is given. Vzz runs from −3.33 to +1.92 at Mn2 and from −3.44 to +2.00 at Mn3. An NQR line leaves out the hyperfine field of that order, which would split it.", "The remaining notes are on the crystal's structure and ground state.", "The magnetic order is undecided, since the runs disagree on how the lowest states rank.", "In its magnetic order, a distortion shifts atoms by up to 0.08 Å, which is averaged out in the structure that is given."]}, "run_times": {"this_property": ["r²SCAN single point with electric field gradients, 2 runs (6 atoms, spin-polarised): 55 s (2,048 k-points) and 2.4 min (4,500 k-points) on 16 vCPUs (AMD EPYC).", "r²SCAN single point (6 atoms, 972 k-points, spin-polarised): 2.4 min on 4 vCPUs (AMD EPYC).", "Together these used 63 vCPU-minutes."]}}